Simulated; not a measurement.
{"formula": "SrCaSn", "space_group": "P4/nmm", "property": "band gap", "method": {"name": "HSE06, without phonons or spin–orbit coupling, but for the values that name the coupling", "program": "dft", "known_error": "In our tests on 27 semiconductors to which it gave under 1 eV, HSE06 missed the measured gap by 0.2 eV on average."}, "notes": ["HSE06's band edges were sought on its k-mesh, at points where the ground state's bands lie at or near their edges, and where its own levels pointed to a narrower gap. So a place that symmetry doesn't fix is usually taken from those bands, and is only rough.", "The change that spin–orbit coupling makes to the gap is from HSE06 made self-consistent with it.", "In our tests on 16 gaps under 4 eV, HSE06 with the coupling was 0.2 eV narrower than measured on average, and it can be 1 eV narrower in an ionic crystal.", "Coordinates of k are in the reciprocal axes of the conventional cell."], "values": {"band_gap_eV": 0.61, "gap_type": "indirect", "valence_top_at": "Γ", "conduction_bottom_at": "M", "least_direct_gap_eV": 0.98, "least_direct_gap_at": "near k = (0, 0, 0.08)", "band_gap_with_spin_orbit_eV": 0.49, "least_direct_gap_with_spin_orbit_eV": 0.86}, "structure": {"origin_choice": 2, "cell": {"a": 5.117, "c": 8.274}, "sites": [["Sr", "2c", 0.25, 0.25, 0.3596], ["Ca", "2a", 0.75, 0.25, 0], ["Sn", "2c", 0.25, 0.25, 0.7647]], "relaxed_in": "r²SCAN", "starting_structure": "a calculated one from the Alexandria database"}, "ground_state": {"method": "r²SCAN", "program": "dft", "energy_above_hull_meV_per_atom": 55, "band_gap_eV": 0.45, "band_gap_with_spin_orbit_eV": 0.34, "magnetic_order": "none"}, "notes_on_the_results": {"notes": ["The remaining notes are on the crystal's structure and ground state.", "The crystal lies 55 meV per atom above another structure of this formula, a measured one (COD 1528699) in space group Pnma."]}, "run_times": {"this_property": ["HSE06 single point with band energies, 2 runs (6 atoms): 7 s (18 k-points, bands at 2 k-points) and 17 s (64 k-points, bands at 1 k-point) on 16 vCPUs.", "HSE06+SOC single point with band energies (6 atoms, 18 k-points, bands at 2 k-points): 19 s on 16 vCPUs (AMD EPYC).", "Together these used 11 vCPU-minutes."]}}